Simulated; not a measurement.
{"formula": "LiTlZnTe2", "space_group": "C2/m", "property": "electric field gradients and quadrupole couplings", "method": {"name": "r²SCAN+rVV10", "program": "dft", "known_error": "In our tests on 74 crystals, 83 quadrupole couplings of various elements lay typically 10% from the measured ones, and within 25% four times in five, though small ones can be far off."}, "notes": ["The gradients are for atoms at rest. Vzz is the tensor's principal value of largest size. A coupling is the size of eQVzz/h, for the isotope's tabulated quadrupole moment Q (Stone, IAEA, INDC(NDS)-0833, 2021). A site's number counts its element's sites in the structure's order.", "Spin–orbit coupling is left out, which can move the gradients at and beside Tl and Te. In our tests it moved some heavy elements' by next to nothing, and Bi's in Bi₂Se₃ by over half.", "We haven't compared a gradient at Tl with measurement, so the known error doesn't cover it.", "The remaining notes are on the crystal's structure and ground state.", "The gap in r²SCAN+rVV10 is typically 20 to 30% too narrow, by our tests.", "With spin–orbit coupling a gap in r²SCAN+rVV10 is usually too narrow, so it needn't be nearer the real one than the gap without."], "caution": "Some of these results are doubtful; see the notes after them.", "values": {"sites": {"Li": {"Vzz_1e21_V_per_m2": -0.033, "asymmetry": 0.66, "isotope": "7Li", "quadrupole_coupling_size_MHz": 0.032, "highest_NQR_line_MHz": 0.017}, "Tl": {"Vzz_1e21_V_per_m2": -3.67, "asymmetry": 0.03}, "Zn": {"Vzz_1e21_V_per_m2": 1.66, "asymmetry": 0.57, "Vzz_axis": "at 70° to its shortest bond (to Te)", "isotope": "67Zn", "quadrupole_coupling_size_MHz": 4.89, "highest_NQR_line_MHz": 1.39}, "Te1": {"Vzz_1e21_V_per_m2": 19.3, "asymmetry": 0.97}, "Te2": {"Vzz_1e21_V_per_m2": -18.2, "asymmetry": 0.97}}}, "structure": {"cell": {"a": 14.13, "b": 4.438, "c": 11.156, "beta": 126.27}, "sites": [["Li", "4i", 0.1384, 0, 0.4222], ["Tl", "4i", 0.3326, 0, 0.8671], ["Zn", "4i", 0.4556, 0, 0.3111], ["Te", "4i", 0.0794, 0, 0.845], ["Te", "4i", 0.3301, 0, 0.4176]], "relaxed_in": "r²SCAN+rVV10", "starting_structure": "a calculated one from the Alexandria database"}, "ground_state": {"method": "r²SCAN+rVV10", "program": "dft", "energy_above_hull_meV_per_atom": 42, "magnetic_order": "none"}, "notes_on_the_results": {"notes": ["Where the asymmetry is near 1, Vzz's sign and axis say little."]}, "run_times": {"this_property": ["r²SCAN+rVV10 single point with electric field gradients (10 atoms, 180 k-points): 12 s on 16 vCPUs (Intel Xeon)."]}}